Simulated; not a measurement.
{"formula": "Ca3Cu2Sb3", "space_group": "Cmcm", "property": "Mössbauer parameters", "of": {"nucleus": "121Sb"}, "method": {"name": "r²SCAN", "program": "dft", "known_error": "In our tests its isomer shifts missed 16 measured ones by 0.5 mm/s on average, and its quadrupole couplings missed 83 measured ones of various elements, three of them Sb's, by 10% in the median."}, "notes": ["The parameters are for atoms at rest. Velocities are for the γ ray of 37.13 keV. The coupling is eQVzz, for the ground level's tabulated quadrupole moment Q of −543 mb (Stone, IAEA, INDC(NDS)-0833, 2021). A site's number counts its element's sites in the structure's order.", "The isomer shift is against InSb, from the density at the nucleus by a straight line that is fitted to the measured shifts of 16 sites. In our tests that line put InSb itself at +0.47 mm/s, and not at zero. How well it ranks similar crystals hasn't been tested.", "Spin–orbit coupling is left out, which can move the gradients at and beside Sb. In our tests it moved some heavy elements' by next to nothing, and Bi's in Bi₂Se₃ by over half."], "values": {"sites": {"Sb1": {"isomer_shift_mm_per_s": 1.54, "quadrupole_coupling_mm_per_s": 6.19, "Vzz_1e21_V_per_m2": -14.1, "asymmetry": 0.09, "Vzz_axis": "along a"}, "Sb2": {"isomer_shift_mm_per_s": 0.75, "quadrupole_coupling_mm_per_s": -4.7, "Vzz_1e21_V_per_m2": 10.7, "asymmetry": 0.75, "Vzz_axis": "at 66° to its shortest bond (to Cu)"}}, "mean_isomer_shift_mm_per_s": 1.01}, "structure": {"cell": {"a": 4.426, "b": 11.565, "c": 15.286}, "sites": [["Ca", "4c", 0, 0.1556, 0.25], ["Ca", "8f", 0, 0.4237, 0.1035], ["Cu", "8f", 0, 0.2637, 0.6013], ["Sb", "4c", 0, 0.8602, 0.25], ["Sb", "8f", 0, 0.1354, 0.0488]], "relaxed_in": "r²SCAN", "starting_structure": "a calculated one from the Alexandria database"}, "ground_state": {"method": "r²SCAN", "program": "dft", "energy_above_hull_meV_per_atom": 91, "magnetic_order": "none"}, "notes_on_the_results": {"notes": ["By Löwdin's projections, Sb1's valence shell holds 1.58 s and 4.18 p electrons, of which the p orbital along the axis of Vzz holds 1.46 electrons, and the two across it 1.36 each on average; Sb2's valence shell holds 1.64 s and 4.05 p electrons, of which the p orbital along the axis of Vzz holds 1.26 electrons, and the two across it 1.39 each on average. These counts move charge from anions to cations, so they compare only between sites with like neighbours, and to about 0.03 electron. In our tests an imbalance of under 0.2 electron followed the gradient poorly. In a few test crystals an s electron was worth about −19 mm/s of shift, and a p electron +1."]}, "run_times": {"this_property": ["r²SCAN single point with electric field gradients, 2 runs (16 atoms): 17 s (288 k-points) and 37 s (480 k-points) on 16 vCPUs (Intel Xeon).", "r²SCAN single point (16 atoms, 288 k-points): 21 s on 16 vCPUs (Intel Xeon).", "Together these used 20 vCPU-minutes."]}}